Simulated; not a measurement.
{"formula": "Li5TlO4", "space_group": "P4_2/nmc", "property": "point defect", "of": {"defect": "Dy on Tl's site"}, "method": {"name": "HSE06 supercell at one k-point, with the atoms held where r²SCAN left them after a search in PBEsol, and corrected for its size, with the 4f electrons of Dy held in the core, as many as Dy³⁺ has", "program": "VASP 6.6.1, with our DFT code for the band gap and the permittivities, and pydefect 0.10.1 for the correction", "known_error": "This sort of defect wasn't checked systematically, but donors' levels deeper than 0.1 eV were 0.3 eV from measured ones on average, and anion vacancies' 0.5 eV; any level at which the 4f shell of Dy gains or loses an electron is missing, and so is any charge that needs one; it binds localised holes less deeply than our study in r²SCAN, by up to 2 eV in the widest gaps."}, "notes": ["Charges from +2 to −2 were calculated, in a supercell of 160 atoms whose images lie 9.4 Å apart. There, at one mean-value k-point, away from Γ, VASP relaxed 16 defect structures with PBEsol, and then, with r²SCAN, the best at each charge that the defect held. A relaxation stops, often at its first step in the second functional, once it is predicted to gain under 4 meV more in the first or 8 meV in the second, and that gain is counted. One that runs out of steps may have up to 50 meV left. The size correction (after Kumagai and Oba) uses a static permittivity of 9.1 to 12.4 by axis.", "An electron that might trap itself beside it wasn't sought.", "The remaining notes are on the crystal's structure and ground state.", "The gap in r²SCAN is typically 20 to 30% too narrow, by our tests."], "caution": "Some of these results are doubtful; see the notes after them.", "values": {"stable_charges": null, "transition_levels": null}, "structure": {"origin_choice": 2, "cell": {"a": 13.197, "c": 4.707}, "sites": [["Li", "2a", 0.75, 0.25, 0.75], ["Li", "2b", 0.75, 0.25, 0.25], ["Li", "4d", 0.25, 0.25, 0.1543], ["Li", "8f", -0.0113, 0.0113, 0.25], ["Li", "8f", 0.1204, 0.8796, 0.25], ["Li", "16h", 0.11, 0.1413, 0.6849], ["Tl", "8g", 0.25, 0.5231, 0.7113], ["O", "8g", 0.25, 0.1338, 0.9117], ["O", "8g", 0.25, 0.6359, 0.0238], ["O", "16h", 0.0101, 0.1143, 0.9699]], "relaxed_in": "r²SCAN", "starting_structure": "a measured one from the Crystallography Open Database"}, "ground_state": {"method": "r²SCAN", "program": "our DFT code", "energy_above_hull_meV_per_atom": 0, "magnetic_order": "none"}, "notes_on_the_results": {"notes": ["VASP then ran HSE06 on two of the defect's structures and on the perfect cell, with the atoms held. Those are the states that were stable in r²SCAN or might become so, and the hybrid hasn't tested any other charge. The valence-band top is the perfect cell's highest level, moved by r²SCAN's step from its k-point to the true top, and the gap of 3.3 eV is HSE06's by our DFT code. These values leave out spin–orbit coupling, which hardly changes the ground state's gap.", "Its levels in HSE06 aren't settled, since the study in r²SCAN, with self-interaction taken out, traps a hole on it, and the hybrid binds it less than that study does, and by under 0.6 eV if at all, on a structure from that study.", "Counting from the valence-band top, the study from r²SCAN's energies, in the same gap, has (+1/0) at 0.88 eV. That study's energy at a charge of +1 isn't plain r²SCAN's, whose self-interaction tends to spread a carrier. The trapped hole's energy is taken from its orbital, as calculated in the same structure without that carrier.", "These further numbers aren't settled. By HSE06's own states, at +1 and 0, (+1/0) lies 0.52 eV above the valence-band top."]}, "run_times": {"this_property": ["Our DFT code, HSE06 single point with band energies (80 atoms, 12 k-points, bands at 2 k-points): 6.7 min on 32 vCPUs (Intel Xeon).", "Our DFT code, r²SCAN single point with band energies (80 atoms, 32 k-points, bands at 4 k-points): 31 s on 16 vCPUs (Intel Xeon).", "Our DFT code, r²SCAN DFPT Γ-point phonons, permittivity and Born charges with their ground state (80 atoms, 16 k-points, further k-points of its own for the field's response): 6.9 min on 16 vCPUs (Intel Xeon).", "pydefect, finite-size charge corrections, 21 runs: 3 to 14 s each on 4 vCPUs, summing to 2.0 min.", "Its runs, timed or not, include those on the perfect crystal, and the semilocal search for the defect's structures."]}}